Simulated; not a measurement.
{"formula": "C26H20N6", "space_group": "P-1", "property": "effective masses", "method": {"name": "r²SCAN+rVV10 without spin–orbit coupling or phonons, as the bare bands' conductivity masses, averaged over each edge's carriers at 300 K", "program": "The DFT code and BoltzTraP2 26.3.1"}, "notes": ["A carrier's mass is the harmonic mean over directions.", "The distance to the next band is the least at one k-point, among the states within 0.1 eV of the edge.", "Coordinates of k are in the reciprocal axes of the conventional cell."], "caution": "The crystal's structure or ground state is in some doubt; see the notes after the results.", "structure": {"cell": {"a": 6.637, "b": 7.791, "c": 10.432, "alpha": 106.09, "beta": 96.74, "gamma": 102.31}, "sites": [["C", "2i", 0.0092, 0.3259, 0.3449], ["C", "2i", 0.0178, 0.5299, 0.702], ["C", "2i", 0.0293, 0.0049, 0.6882], ["C", "2i", 0.0678, 0.9893, 0.5478], ["C", "2i", 0.1266, 0.5668, 0.8326], ["C", "2i", 0.1796, 0.89, 0.8623], ["C", "2i", 0.2086, 0.7498, 0.9131], ["C", "2i", 0.3769, 0.4456, 0.1252], ["C", "2i", 0.4472, 0.5864, 0.2488], ["C", "2i", 0.4474, 0.7656, 0.2509], ["C", "2i", 0.4793, 0.544, 0.3761], ["C", "2i", 0.4872, 0.3658, 0.3778], ["C", "2i", 0.4928, 0.6766, 0.5017], ["H", "2i", 0.0513, 0.6103, 0.3636], ["H", "2i", 0.0969, 0.3451, 0.4441], ["H", "2i", 0.1328, 0.9909, 0.3038], ["H", "2i", 0.1355, 0.1299, 0.7609], ["H", "2i", 0.1482, 0.456, 0.8724], ["H", "2i", 0.2187, 0.9667, 0.5276], ["H", "2i", 0.2385, 0.0356, 0.9193], ["H", "2i", 0.2961, 0.7858, 1.0152], ["H", "2i", 0.4762, 0.2576, 0.2837], ["H", "2i", 0.4871, 0.8162, 0.506], ["N", "2i", 0.071, 0.8504, 0.7355], ["N", "2i", 0.3139, 0.3241, 0.0237], ["N", "2i", 0.449, 0.9187, 0.259]], "relaxed_in": "r²SCAN+rVV10", "starting_structure": "a measured one from the Crystallography Open Database"}, "values": {"electron_mass_mₑ": 6.6, "electron_masses_by_direction_mₑ": {"at 5° from [1−1−1]": 4.3, "at 13° from [101]": 5.7, "at 13° from [110]": 22}, "electron_density_of_states_mass_mₑ": 7.2, "effective_density_of_conduction_states_at_300_K_per_cm3": 4.9e+20, "conduction_bottom_at": "near k = (0.37, −0.21, 0.11)", "distance_to_the_next_conduction_band_eV": 0.0, "hole_mass_mₑ": 4.2, "hole_masses_by_direction_mₑ": {"at 8° from c": 2.2, "at 28° from the normal to the bc plane": 6.0, "at 13° from [1−10]": 10}, "hole_density_of_states_mass_mₑ": 3.9, "effective_density_of_valence_states_at_300_K_per_cm3": 1.9e+20, "valence_top_at": "zone-boundary point k = (0.5, −0.5, 0)", "distance_to_the_next_valence_band_eV": 1.03}, "ground_state": {"method": "r²SCAN+rVV10", "program": "dft", "energy_above_hull_meV_per_atom": 281, "magnetic_order": "none"}, "notes_on_the_results": {"notes": ["The remaining notes are on the crystal's structure and ground state.", "In our tests on crystals of molecules, so narrow a gap in r²SCAN+rVV10 was typically 25 to 40% narrower than HSE06's, which may itself be too narrow."], "on_the_method": {"known_error": "We have no test on crystals of molecules or on bands as narrow as its electrons' and holes', whose masses depend strongly on the functional, and whose real carriers often hop as small polarons."}}, "run_times": {"this_property": ["r²SCAN+rVV10 single point with band energies, 6 runs (52 atoms, 24 k-points): from 7 s (bands at 1 k-point) to 37 s (bands at 320 k-points) on 16 vCPUs (AMD EPYC), summing to 2.2 min.", "BoltzTraP2, band interpolation and Boltzmann transport (52 atoms, 3 bands, 345 irreducible k-points): 4 s on 4 vCPUs (AMD EPYC).", "Together these used 35 vCPU-minutes."]}}